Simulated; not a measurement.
{"formula": "Sc6Co2Zn", "space_group": "Immm", "property": "electric field gradients and quadrupole couplings", "method": {"name": "r²SCAN", "program": "dft", "known_error": "In our tests on 74 crystals, none a known magnet or with a U, 83 quadrupole couplings lay typically 10% from the measured ones, but small ones can be far off, and in four salts with nearly degenerate d orbitals Fe's Mössbauer splittings were mostly 1.6 to 3 times too large."}, "notes": ["The gradients are for atoms at rest. Vzz is the tensor's principal value of largest size. A coupling is the size of eQVzz/h, for the isotope's tabulated quadrupole moment Q (Stone, IAEA, INDC(NDS)-0833, 2021). A site's number counts its element's sites in the structure's order.", "The gradients are those of the magnetic state, whose order, uneven filling of the orbitals or slight distortion can give a site a gradient or an asymmetry that the structure's symmetry forbids. Where it makes a site's atoms differ, the largest is given. An NQR line leaves out the hyperfine field of that order, which would split it.", "The remaining notes are on the crystal's structure and ground state.", "r²SCAN puts the magnetic metals Cr, Fe and Co too low in energy beside many of their compounds, so one that has been made can seem unstable, most of all where that element is among its competing phases."], "caution": "Some of these results are doubtful; see the notes after them.", "structure": {"cell": {"a": 8.613, "b": 8.81, "c": 9.173}, "sites": [["Sc", "8l", 0, 0.3007, 0.2397], ["Sc", "8m", 0.1934, 0, 0.1742], ["Sc", "8n", 0.2799, 0.3171, 0], ["Co", "4g", 0, 0.1583, 0], ["Co", "4i", 0, 0, 0.3799], ["Zn", "2b", 0, 0.5, 0.5], ["Zn", "2d", 0.5, 0, 0.5]], "relaxed_in": "r²SCAN", "starting_structure": "a calculated one from the Alexandria database"}, "values": {"sites": {"Sc1": {"Vzz_1e21_V_per_m2": 2.84, "asymmetry": 0.77, "Vzz_axis": "along a", "isotope": "45Sc", "quadrupole_coupling_size_MHz": 15.1, "highest_NQR_line_MHz": 3.03}, "Sc2": {"Vzz_1e21_V_per_m2": -0.74, "asymmetry": 0.92, "Vzz_axis": "towards a neighbouring Co", "isotope": "45Sc", "quadrupole_coupling_size_MHz": 3.92, "highest_NQR_line_MHz": 0.765}, "Sc3": {"Vzz_1e21_V_per_m2": -3.69, "asymmetry": 0.17, "Vzz_axis": "towards a neighbouring Co", "isotope": "45Sc", "quadrupole_coupling_size_MHz": 19.6, "highest_NQR_line_MHz": 4.19}, "Co1": {"Vzz_1e21_V_per_m2": 5.7, "asymmetry": 0.25, "isotope": "59Co", "quadrupole_coupling_size_MHz": 57.9, "highest_NQR_line_MHz": 12.3}, "Co2": {"Vzz_1e21_V_per_m2": -4.6, "asymmetry": 0.62, "isotope": "59Co", "quadrupole_coupling_size_MHz": 46.7, "highest_NQR_line_MHz": 9.6}, "Zn1": {"Vzz_1e21_V_per_m2": -1.53, "asymmetry": 0.92, "isotope": "67Zn", "quadrupole_coupling_size_MHz": 4.5, "highest_NQR_line_MHz": 1.21}, "Zn2": {"Vzz_1e21_V_per_m2": 1.25, "asymmetry": 0.46, "isotope": "67Zn", "quadrupole_coupling_size_MHz": 3.69, "highest_NQR_line_MHz": 1.07}}}, "ground_state": {"method": "r²SCAN", "program": "dft", "energy_above_hull_meV_per_atom": 39, "magnetic_order": "antiferromagnetic", "kind_of_order_is_decided_in_this_method": false}, "notes_on_the_results": {"notes": ["At Co1, Co2, Zn1 and Zn2, a coarser mesh of k-points may change the gradient by up to a quarter, or by 0.04 × 10²¹ V/m² where it is small.", "Where the asymmetry is near 1, Vzz's sign and axis say little.", "The remaining notes are on the crystal's structure and ground state.", "The magnetic order is undecided, since the lowest states are too close to rank with confidence. DFT often gives a metal weak moments that the real one lacks, so this one's may not be real."]}, "run_times": {"this_property": ["r²SCAN single point with electric field gradients, 2 runs (36 atoms, 150 k-points, spin-polarised): 4.4 to 47 min each on 32 vCPUs.", "r²SCAN single point with electric field gradients (36 atoms, 96 k-points, spin-polarised): 32 min on 16 vCPUs (AMD EPYC).", "Together these used 36 vCPU-hours."]}}